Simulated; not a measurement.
{"fragment": "CH2C(O)CHCCHC", "formula": "C6H4O", "face": "Rh(111)", "about": "Part of a network of reactions for the thermal atomic layer deposition of Rh on itself. The slab was cut from the crystal at rev-vdW-DF2's lattice (a = 3.811 Å), and is 6.6 Å thick, with its lowest 50% of atoms held. In rev-vdW-DF2's tests of this slab with Cl, CO and an adatom, a finer k-mesh than the energies' moved an energy of adsorption by up to 0.01 eV (0.6%), a wider cell (where the site was the same) by 0.04 eV (2.1%), and more held layers by 0.06 eV (3.0%), where the percentages are of those energies' mean size. The clean slab has no moment in rev-vdW-DF2, but r²SCAN+rVV10 has a magnetic state that is 3 meV an atom lower, which isn't used.", "method": "Plane-wave PAW DFT. rev-vdW-DF2 made the structures and vibrations, from starts that learned potentials proposed, and r²SCAN+rVV10, optB88-vdW and RPBE are single points on those structures. optB88-vdW is close kin to rev-vdW-DF2, so their agreement shows little, and RPBE has no dispersion, so it binds large fragments too weakly. A star marks what is adsorbed. Each fragment is alone in its cell on a clean face, where a film that grows is crowded and rough. Energies are electronic, with no zero-point energy unless they say so. The slab is Rh64, with its lowest 32 atoms held, in a cell of 1.01 nm² by 22.5 Å, with a dipole correction. Its k-mesh is 2×2 shifted for structures and 3×3 shifted for energies, which are extrapolated from a Gaussian smearing of 0.2 eV. Each energy had a search for lower electronic states. rev-vdW-DF2's also tested for a magnet, and the other methods have spin only where it found one. Free molecules and solids were relaxed in rev-vdW-DF2 too, in cells and meshes of their own, and each method has one cutoff for them and the slab. Atoms count as bonded within 1.22 times the sum of their covalent radii plus 0.1 Å, and hollows of different stacking aren't told apart. Wavenumbers are with the slab held still, so by the reduced mass the stretch of a bond to one of its atoms is too low, by up to about half where that atom is much the lighter.", "search": "The learned potential PET-MAD relaxed 112 starts, which were made by docking it at random sites. It then tried 96 changes to the lowest. Another learned potential relaxed 144 more starts. DFT relaxed 5 of the proposed structures.", "known_errors": ["Against 9 binding energies of H, O and small molecules on Ru, Rh and Ir, derived from measurements, the mean absolute error was 0.33 eV (29% of the mean size) in rev-vdW-DF2, 0.49 (43%) in r²SCAN+rVV10, 0.33 (29%) in optB88-vdW and 0.29 (25%) in RPBE. In rev-vdW-DF2, all of them were too strong. RPBE's error is mostly that of NH₃ and two alkanes, which it binds too weakly or not at all. In rev-vdW-DF2, 7 differences between them of over 0.2 eV (0.61 on average) were 25% off, and 100% had the right sign. So rev-vdW-DF2 missed our pass mark (0.2 eV and 25%, with differences under 50% off and 85% right in sign). Trends between faces are barely tested. No measured case had a halogen, a precursor or a large ligand, or was on Mo or a compound.", "A random 75 early fragments were searched again, about three times as hard and from another seed. In rev-vdW-DF2 that found a state over 0.1 eV lower (3% of a mean formation energy) in 6 of them, by at most 0.8 eV. The larger ones among them had had about 50 to 65 starts on PET-MAD, where later ones have 112."], "first_starts_that_became_something_else_on_PET-MAD": {"cyclo[C(O)CH(CCHC)CH2]*": 2, "CH2C(O)CHCCCH*": 1, "cyclo[C(CHC)CH2C(O)CH]*": 1}, "formation_energy_eV": {"reaction": "6 CH4(g) + H2O(g) → CH2C(O)CHCCHC* + 11 H2(g)", "rev-vdW-DF2": 6.06, "r²SCAN+rVV10": 6.55, "optB88-vdW": 6.14, "RPBE": 8.64, "range": "2.58 eV, 38% of their mean size (0.49 eV without RPBE)", "signs": "agree"}, "in_rev-vdW-DF2": {"bonded": "C to 3 Rh (×2); C to 1 Rh (×4); O to 1 Rh", "bonds_to_the_slab_Å": {"C1–Rh(s)": [1.95, 2.01, 2.06], "C2–Rh(s)": [2.17], "C4–Rh(s)": [2.05, 2.3, 2.49], "C5–Rh(s)": [2.14], "C7–Rh(s)": [2.52], "C8–Rh(s)": [2.15], "O11–Rh(s)": [2.04]}, "own_bonds_Å": {"C1–C2": 1.44, "C2–C4": 1.45, "C4–C5": 1.46, "C5–C7": 1.47, "C7–C8": 1.46, "C7–O11": 1.31}, "bader_charge_e": -0.91, "bader_charges_e": {"C1": -0.34, "C2": -0.05, "C4": -0.16, "C5": -0.1, "C7": 0.67, "C8": -0.11, "O11": -1.03}, "work_function_eV": {"clean": 5.43, "with_it": 4.91}, "d_band_centre_of_the_bonded_atoms_when_clean_eV": -1.77, "largest_move_of_a_slab_atom_Å": 0.2, "wavenumbers_cm-1": "124 143 213 303 336 367 383 405 436 444 486 525 552 615 638 706 805 840 884 935 982 1048 1109 1144 1172 1269 1302 1343 1402 2984 2992 3002 3069", "poses_and_their_eV_above_it_on_the_structures_mesh": [["C to 3 Rh; C to 1 Rh (×4); C to 2 Rh; O to 1 Rh", -0.01], ["C to 3 Rh (×2); C to 1 Rh (×4); O to 1 Rh", 0.0], ["C to 3 Rh (×2); C to 1 Rh (×4); O to 1 Rh", 0.06], ["C to 3 Rh; C to 1 Rh (×4); C to 2 Rh; O to 1 Rh", 0.46]], "structure_Å": "C1 0.00 0.00 1.30; C2 -1.14 0.35 2.10; H3 -1.06 1.07 2.93; C4 -2.44 -0.15 1.68; C5 -3.65 0.54 2.12; H6 -3.53 1.46 2.71; C7 -4.99 -0.04 2.12; C8 -6.18 0.80 2.24; H9 -6.01 1.81 2.61; H10 -7.04 0.29 2.70; O11 -5.15 -1.34 2.06; Rh(s) 0.14 -1.50 0.07; Rh(s) -1.30 0.98 0.03; Rh(s) 1.44 0.86 0.20; Rh(s) -2.58 -1.45 0.11; Rh(s) -3.96 0.94 0.04; Rh(s) -6.66 0.90 0.14; Rh(s) -5.30 -1.49 0.03"}, "run_times": ["a search for a fragment's poses with the learned potential PET-MAD (75 atoms): 810 s on 16 vCPUs (Intel Xeon).", "relaxations with a learned potential, and not DFT (75 atoms): 24 s on one shared H100.", "rev-vdW-DF2 relaxation of a slab, 6 runs (64 to 75 atoms): 27 to 237 s each on 16 vCPUs (AMD EPYC, Intel Xeon).", "rev-vdW-DF2 single point on a slab, with a search for lower electronic states, 4 runs (64 to 75 atoms): 21 to 930 s each on 16 vCPUs (AMD EPYC, Intel Xeon).", "r²SCAN+rVV10 single point on a slab, with a search for lower electronic states, 2 runs (64 to 75 atoms): 103 to 277 s each on 16 vCPUs (AMD EPYC).", "optB88-vdW single point on a slab, with a search for lower electronic states, 2 runs (64 to 75 atoms): 43 s each on 16 vCPUs (AMD EPYC).", "RPBE single point on a slab, with a search for lower electronic states, 2 runs (64 to 75 atoms): 26 to 121 s each on 16 vCPUs (AMD EPYC, Intel Xeon).", "rev-vdW-DF2 force constants of an adsorbate by finite differences in the DFT code, 2 runs (75 atoms): 477 to 549 s each on 16 vCPUs (AMD EPYC, Intel Xeon)."]}